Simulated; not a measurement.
{"formula": "Sr2RhAuIn4", "space_group": "Amm2", "property": "orbital make-up of the electronic states", "method": {"name": "r²SCAN, with Löwdin's projections of the states", "program": "our DFT code", "known_error": "In our tests on 61 crystals, our DFT code and VASP agreed within 0.05 eV on a centre and 1 point on a share nine times in ten, but another choice of orbitals often changes a share by 10 to 60% of itself, and typically moves a centre by 0.1 eV, or by 0.3 for an early metal's d and 0.7 for a metal's p."}, "notes": ["Our DFT code projects the states on free atoms' orbitals, made orthogonal by Löwdin's method, and our own script averages over energy, so counts and shares are approximate.", "A shell's centre is the mean energy of the middle 80% of its filled states, over all its element's atoms, and its marks are the means around their 10% and 90% points. Its count includes its share of the bonds, so a formally empty shell has one too.", "Energies are from the Fermi level, and states are counted down to −12 eV, or −17 for In 5s and In 5p. A shell may have gaps between its marks, so its centre is a mean and needn't be a level. Weight in a distant band can pull a mark far out, and the centre too.", "Densities of states are of both spins, and are converged to about 5%, except beside narrow peaks and in dips. Those at the Fermi level are averaged over about 0.1 eV, so beside a steep edge they take in its tail.", "The rest of the states lies in shells that aren't named, such as most elements' outer s, or in no orbital, as between the atoms. Most metals' empty p shells aren't projected on, so their neighbours' counts and shares take in part of that weight.", "The empty d shell of Sr is projected on for the shares, and not for the counts.", "The d shell of Sr is wide enough to take in part of the neighbours' states, so its weight at the Fermi level can be too high.", "These states are calculated without spin–orbit coupling, which would split Au 5d and In 5p."], "structure": {"cell": {"a": 7.982, "b": 4.512, "c": 11.101}, "sites": [["Sr", "2a", 0, 0, 0], ["Sr", "2b", 0.5, 0, 0.1197], ["Rh", "2a", 0, 0, 0.2756], ["Au", "2b", 0.5, 0, 0.8361], ["In", "4c", 0.1884, 0, 0.7116], ["In", "4c", 0.2954, 0, 0.4057]], "relaxed_in": "r²SCAN", "starting_structure": "a calculated one from the Open Quantum Materials Database"}, "values": {"filled_shells": {"Rh 4d": {"electrons_per_atom": 8.6, "centre_eV": -1.98, "lower_mark_eV": -3.2, "upper_mark_eV": -0.9}, "Au 5d": {"electrons_per_atom": 9.6, "centre_eV": -5.09, "lower_mark_eV": -6.0, "upper_mark_eV": -4.1}, "In 5s": {"electrons_per_atom": 1.3, "centre_eV": -5.56, "lower_mark_eV": -8.0, "upper_mark_eV": -1.8}, "In 5p": {"electrons_per_atom": 2.3, "centre_eV": -2.58, "lower_mark_eV": -6.3, "upper_mark_eV": -0.4}}, "states_at_the_fermi_level_per_eV_per_atom": 0.43, "mean_states_per_eV_per_atom_in_ranges_from_the_fermi_level": {"−1.5 to 0 eV": 0.54, "−0.3 to 0 eV": 0.44, "0 to 0.3 eV": 0.44, "0 to 1.5 eV": 0.37}, "shares_at_the_fermi_level_percent": {"In 5p": 49, "Sr 4d": 20, "Rh 4d": 14, "In 5s": 6, "Au 5d": 2, "the rest": 9}, "states_at_the_fermi_level_per_eV_per_atom_of_its_element": {"Sr 4d": 0.35, "Rh 4d": 0.47, "Au 5d": 0.063, "In 5s": 0.054, "In 5p": 0.42}}, "ground_state": {"method": "r²SCAN", "program": "our DFT code", "energy_above_hull_meV_per_atom": 17, "magnetic_order": "none"}, "notes_on_the_results": {"notes": ["Within 1.5 eV of the Fermi level the density of states, per eV and atom and averaged over about 0.1 eV, is highest (0.79) at the lower end of that range. Within 1.5 eV of the Fermi level it is lowest (0.29) at +1.00 eV."]}, "run_times": {"this_property": ["Our DFT code, r²SCAN single point with density of states, 2 runs (8 atoms, 405 k-points, 2,304-point k-mesh for the density of states): 63 to 66 s each on 16 vCPUs (AMD EPYC).", "Of these, the runs added for the analysis of the shells (methods run: r²SCAN) used 17 vCPU-minutes.", "Of these, the runs added for the analysis of the Fermi level (methods run: r²SCAN) used 18 vCPU-minutes.", "A calculation may also rest on runs that weren't added for it."]}}